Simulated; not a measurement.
{"formula": "NaBaTbBr6", "space_group": "P-31c", "property": "vacancy", "of": {"defect": "Tb vacancy", "charge": 0}, "method": {"name": "r²SCAN+rVV10 supercell, relaxed in a fixed cell", "program": "our DFT code", "known_error": "In 25 pure metals the vacancy's energy was 0.3 eV from the measured one on average and up to 1.1 eV off, and five vacancies other than O's in compounds with a gap were 0.2 to 1.1 eV too low; no alloy or metallic compound was checked, and of magnetic compounds only two oxides, whose O vacancies were 0.3 and 0.9 eV too high."}, "notes": ["Only the neutral defect was calculated, though in a crystal with a gap a charged one may cost less.", "The remaining notes are on the crystal's structure and ground state.", "Tb is calculated as trivalent, with its 4f electrons held in the core, so their moment and levels are left out. Its PAW file is pslibrary's, regenerated with an added f projector that was set by agreement with VASP.", "The gap in r²SCAN+rVV10 is usually too narrow, but the 4f levels that are left out, above all Pr's and Tb's, can really lie inside a wide gap, and make the real one narrower still."], "structure": {"cell": {"a": 7.362, "c": 13.596}, "sites": [["Na", "2c", "1/3", "2/3", 0.25], ["Ba", "2b", 0, 0, 0], ["Tb", "2d", "2/3", "1/3", 0.25], ["Br", "12i", 0.0112, 0.3684, 0.6308]], "relaxed_in": "r²SCAN+rVV10", "starting_structure": "a calculated one from the Alexandria database"}, "values": {"formation_energy_with_its_atom_put_in_its_element_eV": null, "element_as": null, "change_of_net_moment_without_4f_moments_muB": null}, "ground_state": {"method": "r²SCAN+rVV10", "program": "our DFT code", "energy_above_hull_meV_per_atom": 46, "magnetic_order_without_4f_moments": "none"}, "notes_on_the_results": {"notes": ["Its energy isn't settled. Of the 62 atoms over 5.3 Å away, it moves 26 by more than the 0.5 Å that is allowed. The largest such move is Ba's 1.15 Å, so the supercell may be too small for it, or the crystal unstable. In a supercell of 72 atoms that repeats every 13.6 Å, the calculation gave 10.12 eV for the vacancy, against hcp Tb (space group P6_3/mmc; taken without spin, though weak 5d moments would lower that metal by about 20 meV per atom in r²SCAN with 4f frozen). The cell's net moment changed by 1.00 μB. A lone vacancy's energy in this crystal may be very different, so nothing here counts as a value. A learned potential (PET-OMat) gave DFT its first guess. Four further starting structures for DFT had a new bond between two of the vacancy's anions, or one anion moved into the empty site. One of the first kind gave the lowest form."]}, "run_times": {"this_property": ["The learned potential PET-OMat, relaxations of a supercell with a vacancy (71 atoms, 1 defect position): 96 s on 16 vCPUs (Intel Xeon).", "Our DFT code, r²SCAN+rVV10 relaxation in a fixed cell, 15 runs (3 k-points): from 60 s (71 atoms, 5 steps) to 5.6 min (71 atoms, 35 steps) on 16 vCPUs, summing to 27 min.", "Our DFT code, r²SCAN+rVV10 single point, 23 runs: from 21 s (71 atoms, 3 k-points, spin-polarised) to 2.5 min (71 atoms, 2×2×2 k-mesh, spin-polarised) on 16 vCPUs, summing to 23 min.", "Our DFT code, r²SCAN+rVV10 single point, 2 runs (18 atoms): 11 s (12 k-points) and 15 s (32 k-points) on 4 vCPUs (Intel Xeon).", "Together these used 14 vCPU-hours.", "Its runs, timed or not, include those on the perfect crystal, but not any shared ones behind its element's energy."]}}